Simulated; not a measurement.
{"formula": "La2Pd3Si", "space_group": "Fmmm", "property": "optical response and colour of a metal", "method": {"name": "r²SCAN", "program": "dft", "known_error": "In our tests on 21 metals, its reflectance near 633 nm missed the measured one by 4 percentage points in the median, but by 19 to 28 in copper, TiN and AuAl₂, and in an earlier test by 38 in VN."}, "notes": ["The spectrum is that of independent particles, without local fields or spin–orbit coupling. The free electrons' damping isn't calculated, but taken as 0.1 eV. The transitions between bands are smeared by 0.1 eV, and their lifetimes, which would smooth peaks and dips, are left out.", "A reflectance is a flat surface's at normal incidence, and the colour is that of its mirror reflection in daylight. They and ε are means over polarisations. The film is free-standing and has that mean ε, and the sunlight is AM1.5G. The sphere is far smaller than the wavelength, and a value for a range is a mean over photon energy.", "r²SCAN misplaces the f levels of La, so the transitions from or to them are unreliable.", "The lowest plasmon is taken as the first energy at which ε₁ rises through zero with an ε₂ under 2, or under 5 if that zero is sharp. The strongest peak of energy loss can lie far higher. Over 8 eV ε₁ often grazes zero, so the plasmon can be many eV wide, and another zero could have counted. Its energy hasn't been tested against measurement."], "values": {"unscreened_plasma_energy_of_free_electrons_eV": 2.68, "least_unscreened_plasma_energy_over_polarisations_eV": 1.94, "polarisation_of_plasmon_and_onset": "along c", "lowest_plasmon_eV": 11.21, "interband_onset_eV": null, "reflectance_percent": {"450 nm": 46, "550 nm": 44, "633 nm": 54, "650 nm": 55}, "permittivity_at_633_nm": {"ε1": -4.3, "ε2": 13}, "interband_ε2": {"0.5 eV": 66, "0.75 eV": 51, "1 eV": 38, "1.25 eV": 29, "1.5 eV": 21, "2 eV": 12, "3 eV": 11, "5 eV": 6.6}, "plasmonic_quality_−ε1/ε2_at_633_nm": 0.34, "colour_CIELAB": {"L*": 74, "a*": 7, "b*": 0, "C*": 7}, "sunlight_absorbed_by_an_opaque_piece_percent": 43, "daylight_through_a_10_nm_film_percent": 37, "width_of_hyperbolic_range_eV": 0.0, "absorption_of_a_small_sphere_in_water_um2_per_um3": {"400 to 700 nm": 20, "700 to 1350 nm": 5.8}, "mean_interband_ε2_from_800_to_2500_nm": 39}, "structure": {"cell": {"a": 8.093, "b": 8.736, "c": 15.317}, "sites": [["La", "8f", 0.25, 0.25, 0.25], ["La", "8g", 0.2491, 0, 0], ["Pd", "8i", 0, 0, 0.1774], ["Pd", "16m", 0, 0.2347, 0.4125], ["Si", "8i", 0, 0, 0.3336]], "relaxed_in": "r²SCAN", "starting_structure": "a calculated one from the Alexandria database"}, "ground_state": {"method": "r²SCAN", "program": "dft", "energy_above_hull_meV_per_atom": 58, "magnetic_order": "none"}, "notes_on_the_results": {"notes": ["The free electrons' plasma energy is 2.68 eV (1.9 along a, 2.9 along b and 3.1 along c). The plasmon is given for light polarised along c, where the crystal conducts best. That polarisation's ε₁ first rises through zero at 2.37 eV, but with an ε₂ of 10 that is too damped to count as a plasmon. The lowest zero that is sharp, or has little loss, is the plasmon at 11.21 eV.", "For light polarised along c, the ε₂ of the transitions between bands is already over 1 at 0.3 eV, the lowest energy that is looked at, so no onset is given. A clear window, in which it stays under 1 just above the plasmon, is looked for only where the plasmon lies under 5 eV.", "At 633 nm, by axis, ε is −1.1 + 11i along a, −4.6 + 15i along b and −7.2 + 12i along c. Depending on the polarisation, it reflects 46% along a, 56% along b and 61% along c, a contrast of 15 points.", "The absorption of a small sphere of it in water has no strong, clear peak between 0.5 and 5 eV, but rises to 76 μm² per μm³ by 5 eV. The sphere's plasmon needs ε₁ near −3.5 and a small ε₂.", "From 2.03 eV to 3.48 eV, ε₁ is negative for one polarisation and positive for another, and that is the widest of several such stretches. But to count as hyperbolic it has to be larger in size than ε₂ in both, and no such range is 0.05 eV wide. Within that stretch it comes nearest at 2.18 eV, where ε is 2.9 + 8.9i along a, −2.9 + 14i along b and −3.0 + 9.5i along c.", "The remaining notes are on the crystal's structure and ground state.", "Another structure of this formula, one from Alexandria in space group Pmm2, lies 16 meV per atom below the crystal."]}, "run_times": {"this_property": ["r²SCAN single point with independent-particle optics (12 atoms, 243 k-points, 236 bands, k·p interpolation between the k-points): 5.6 min on 4 vCPUs (Intel Xeon)."]}}